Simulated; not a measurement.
{"formula": "K3NbO(AsO4)2", "space_group": "Pnma", "property": "electric field gradients and quadrupole couplings", "method": {"name": "r²SCAN", "program": "dft", "known_error": "In our tests on 74 crystals, 83 quadrupole couplings of various elements lay typically 10% from the measured ones, and within 25% four times in five, though small ones can be far off."}, "notes": ["The gradients are for atoms at rest. Vzz is the tensor's principal value of largest size. A coupling is the size of eQVzz/h, for the isotope's tabulated quadrupole moment Q (Stone, IAEA, INDC(NDS)-0833, 2021). A site's number counts its element's sites in the structure's order.", "The remaining notes are on the crystal's structure and ground state.", "In a wide-gap oxide of Ti, V, Nb, Ta, Mo or W, the gap in r²SCAN is typically 0 to 15% below the measured edge of absorption, by our tests."], "values": {"sites": {"K1": {"Vzz_1e21_V_per_m2": -3.63, "asymmetry": 0.26, "isotope": "39K", "quadrupole_coupling_size_MHz": 5.29, "highest_NQR_line_MHz": 2.68}, "K2": {"Vzz_1e21_V_per_m2": 2.49, "asymmetry": 0.37, "isotope": "39K", "quadrupole_coupling_size_MHz": 3.63, "highest_NQR_line_MHz": 1.86}, "K3": {"Vzz_1e21_V_per_m2": -1.51, "asymmetry": 0.08, "isotope": "39K", "quadrupole_coupling_size_MHz": 2.2, "highest_NQR_line_MHz": 1.1}, "Nb": {"Vzz_1e21_V_per_m2": 0.88, "asymmetry": 0.74, "isotope": "93Nb", "quadrupole_coupling_size_MHz": 6.81, "highest_NQR_line_MHz": 1.08}, "As1": {"Vzz_1e21_V_per_m2": -15.0, "asymmetry": 0.62, "Vzz_axis": "at 28° to its shortest bond (to O)", "isotope": "75As", "quadrupole_coupling_size_MHz": 113, "highest_NQR_line_MHz": 60.0}, "As2": {"Vzz_1e21_V_per_m2": -8.94, "asymmetry": 0.63, "Vzz_axis": "at 18° to its shortest bond (to O)", "isotope": "75As", "quadrupole_coupling_size_MHz": 67.2, "highest_NQR_line_MHz": 35.8}, "O1": {"Vzz_1e21_V_per_m2": 13.5, "asymmetry": 0.1, "isotope": "17O", "quadrupole_coupling_size_MHz": 8.38, "highest_NQR_line_MHz": 2.51}, "O2": {"Vzz_1e21_V_per_m2": 13.6, "asymmetry": 0.04, "isotope": "17O", "quadrupole_coupling_size_MHz": 8.45, "highest_NQR_line_MHz": 2.53}, "O3": {"Vzz_1e21_V_per_m2": 13.8, "asymmetry": 0.08, "isotope": "17O", "quadrupole_coupling_size_MHz": 8.53, "highest_NQR_line_MHz": 2.55}, "O4": {"Vzz_1e21_V_per_m2": 13.8, "asymmetry": 0.01, "isotope": "17O", "quadrupole_coupling_size_MHz": 8.54, "highest_NQR_line_MHz": 2.56}, "O5": {"Vzz_1e21_V_per_m2": -3.99, "asymmetry": 0.07, "isotope": "17O", "quadrupole_coupling_size_MHz": 2.47, "highest_NQR_line_MHz": 0.741}, "O6": {"Vzz_1e21_V_per_m2": 11.4, "asymmetry": 0.07, "isotope": "17O", "quadrupole_coupling_size_MHz": 7.07, "highest_NQR_line_MHz": 2.12}, "O7": {"Vzz_1e21_V_per_m2": 12.0, "asymmetry": 0.09, "isotope": "17O", "quadrupole_coupling_size_MHz": 7.45, "highest_NQR_line_MHz": 2.23}}}, "structure": {"cell": {"a": 22.443, "b": 5.442, "c": 7.888}, "sites": [["K", "4c", 0.0325, 0.25, 0.1189], ["K", "4c", 0.2034, 0.25, 0.5216], ["K", "4c", 0.4018, 0.25, 0.8454], ["Nb", "4c", 0.355, 0.25, 0.3137], ["As", "4c", 0.0608, 0.25, 0.6383], ["As", "4c", 0.2085, 0.25, 0.0467], ["O", "4c", 0.011, 0.25, 0.7923], ["O", "4c", 0.039, 0.25, 0.4394], ["O", "4c", 0.1587, 0.25, 0.2015], ["O", "4c", 0.281, 0.25, 0.1008], ["O", "4c", 0.4079, 0.25, 0.4745], ["O", "8d", 0.1101, 0.005, 0.6612], ["O", "8d", 0.2007, 0.0043, 0.9127]], "relaxed_in": "r²SCAN", "starting_structure": "a measured one from the Crystallography Open Database"}, "ground_state": {"method": "r²SCAN", "program": "dft", "energy_above_hull_meV_per_atom": 0, "magnetic_order": "none"}, "notes_on_the_results": {"notes": ["By Löwdin's projections, As1's p orbital along the axis of Vzz holds 0.67 electrons, and the two across it 0.68 each on average; As2's p orbital along the axis of Vzz holds 0.66 electrons, and the two across it 0.68 each on average. These counts move charge from anions to cations, so they compare only between sites with like neighbours, and to about 0.03 electron. In our tests an imbalance of under 0.2 electron followed the gradient poorly."]}, "run_times": {"this_property": ["r²SCAN single point with electric field gradients (60 atoms, 48 k-points): 49 s on 16 vCPUs (Intel Xeon).", "r²SCAN single point (60 atoms, 48 k-points): 73 s on 16 vCPUs (AMD EPYC).", "Together these used 33 vCPU-minutes."]}}